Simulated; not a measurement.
{"formula": "EuNiAtO6", "space_group": "P312", "property": "magnetic ordering temperature, exchange couplings and magnons", "method": {"name": "r²SCAN+U (U = 5.4 eV on Eu and 2.4 eV on Ni) linear response, with a classical Monte Carlo", "program": "The DFT code and UppASD 6.0.2", "known_error": "Our tests had too few crystals with such spins to give its error."}, "notes": ["The spins are turned slightly, with all the electrons free to relax, and the energy is mapped on E = −Σ J e·e over pairs of unit vectors, so a positive J favours parallel spins.", "The response is on a k-mesh of 240 points, with 102 empty bands and a smearing of 0.05 eV.", "The Curie–Weiss temperature is much rougher than an ordering temperature, and can have the wrong sign where couplings compete.", "With a U the couplings and magnons may still be too strong. Classical spins order too low, which can hide that in the temperature.", "The values leave out spin–orbit coupling.", "The remaining notes are on the crystal's structure and ground state.", "Nearly all the compounds of At from which the hull is built are copies of like elements' compounds, so a missing competing phase is likelier than usual.", "Beside the open 4f shell of trivalent Ce, Eu or Yb, the gap in r²SCAN+U usually opens at the 4f levels, and was 4 to 8 times too narrow in our tests on five oxides.", "r²SCAN+U can choose the wrong magnetic order, or give one to a crystal that really has none."], "caution": "Some of these results are doubtful; see the notes after them.", "values": {"curie_temperature_K": null}, "structure": {"cell": {"a": 5.258, "c": 5.054}, "sites": [["Eu", "1a", 0, 0, 0], ["Ni", "1d", "1/3", "2/3", 0.5], ["At", "1f", "2/3", "1/3", 0.5], ["O", "6l", 0.3632, 0.0065, 0.721]], "relaxed_in": "r²SCAN+U (U = 2.4 eV on Ni)", "starting_structure": "a guess, made by putting other elements into another crystal's structure, with its cell estimated from like compounds, by learned potentials and a fit to DFT's volumes"}, "ground_state": {"method": "r²SCAN+U", "program": "dft", "energy_above_hull_meV_per_atom": 46, "magnetic_order": "ferromagnetic"}, "notes_on_the_results": {"notes": ["None of the figures below is given as a value, since its Eu has the moment of the trivalent ion, whose real orbital moment cancels its spin, so that the real crystal may lack the model's spins on Eu.", "In this calculation it is an insulator. Its spins are Eu 6.01 and Ni 1.98 μB, with what they induce around them.", "The chief couplings in meV, each with the first atom's number of such neighbours: Eu–Ni +1.25 (6 at 3.95 Å), +0.20 (2 at 6.58 Å), +0.10 (4 at 6.58 Å); Ni–Ni −0.41 (6 at 5.26 Å).", "All of one atom's couplings add up to: Eu +8.23, Ni +5.94 meV. The model fades them out between 7 and 14 Å, and each sum is of the faded ones, though the chief couplings are given whole. Pairs that the crystal's symmetry relates have different couplings in this order, which no Heisenberg model on a rigid lattice would give. One cause may be that the order strains the cell, so that the pairs' lengths differ from those listed by up to 0.03 Å. The couplings are therefore averaged for all but the magnons, and then add up to: Eu +8.23, Ni +5.94 meV.", "In the model this order is stable against every small turn, so no spiral, canting or other order lies lower.", "In a classical Monte Carlo (UppASD) it orders at 20 K, against 28 K in mean field. The Curie–Weiss temperature is +18 K for these classical spins.", "Magnons, by UppASD's linear spin-wave theory without anisotropy: their band is 11 meV wide, and the stiffness D of ħω = Dq² is 9.5 meV Å², the geometric mean of three principal values that run from 6.3 to 13. That is an exchange stiffness A of 0.25 pJ/m.", "In our tests this response put near neighbours' couplings up to about 4 meV too far in favour of the order that it started from. With couplings as weak as these, that can decide whether the order is stable, and raise its temperature and its magnons' energies and speeds.", "With the same couplings, quantum spins that all had one S would have mean-field and Curie–Weiss temperatures (S + 1)/S times as large as these classical ones. But the model's moments differ in size, and if the real spins do too, no such factor holds.", "The remaining notes are on the crystal's structure and ground state.", "r²SCAN puts Eu's filled 4f levels too high, which narrows the gap of a compound of divalent Eu or closes it, and its volume can be 5% too small. It also binds trivalent Eu too weakly, by about 0.6 eV for each Eu atom beyond its usual error, in our test against measurement. Spin–orbit coupling, left out unless a result names it, is strong in At. In our r²SCAN tests it raised four astatides' formation energies by 0.2 eV per At atom, lowered KAtF₄'s by as much, and narrowed the astatides' gaps by up to 0.9 eV.", "Its Eu has a moment of about 6 μB, which marks it as trivalent, or nearly so. The real trivalent ion has no moment in its ground state, since its orbital moment, which is left out here, cancels its spin. r²SCAN+U also puts its one empty majority-spin 4f level at or just above the Fermi level, which closes any real gap or makes it far too narrow.", "A distortion to a lower symmetry strains the crystal by up to 0.9% and shifts atoms by up to 0.02 Å, which is averaged out in the structure that is given."]}, "run_times": {"this_property": ["r²SCAN+U single point (9 atoms, 120 k-points, spin-polarised, light settings): 64 s on 4 vCPUs (Intel Xeon).", "r²SCAN+U single point with exchange couplings (9 atoms, 240 k-points, spin-polarised): 9.5 min on 16 vCPUs (Intel Xeon).", "UppASD, classical Heisenberg Monte Carlo temperature scan with the model's ground state and spin waves (2 spins and 192 couplings per cell, supercells of some thousands of spins): 22 s on 16 vCPUs (AMD EPYC).", "Together these used 2.7 vCPU-hours."]}}